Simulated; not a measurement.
{"formula": "C7H3NO4Pb", "space_group": "P2_1/c", "property": "relaxed structure and formation energy", "method": {"name": "r²SCAN+rVV10", "program": "dft", "known_error": "On molecular and organic crystals with hydrogen in our tests, none with a Hubbard U, it put 14 formation energies 0.1 eV per atom below their measured enthalpies, and made volumes 5% too small, on average. Its competing phases and elements may have used any of our builds. Put on one zero, their energies agreed within 0.13 meV per atom in nine of ten, but about one magnetic run in fifty ended in another state."}, "notes": ["The values with spin–orbit coupling rest on a further run, with no atom moved. All the others leave it out. In our tests on four compounds of Pb, formation energies lay 0.12 eV per atom below measured enthalpies on average without the coupling, and 0.03 below with it.", "The hull is built from a list of measured and predicted phases of these elements, in the same method. Most of those were relaxed by a learned potential and then loosely by DFT, which in a few left the potential's cell as it was.", "Without spin–orbit coupling, which lowers free atoms of Tl, Pb, Bi and Po, the cohesive energy is too high.", "An organic compound can lie far above the hull and still keep, since its bonds change only over high barriers.", "The groups are judged by their atoms' distances, and leave out bonds to metals.", "A label such as C1 counts that element's sites, in the structure's order.", "The formation energy is relative to fcc Pb, graphite, O₂ molecules, N₂ molecules and H₂ molecules.", "Our list of phases has no other structure of this formula, so none was compared.", "The gap in r²SCAN+rVV10 is typically 20 to 30% too narrow, by our tests."], "values": {"formation_energy_eV_per_atom": -0.546, "energy_above_hull_meV_per_atom": 183, "cohesive_energy_eV_per_atom": 5.56, "band_gap_eV": 2.91, "gap_is_direct": true, "least_direct_gap_eV": 2.91, "density_g_per_cm3": 3.42, "volume_Å3_per_atom": 11.28, "magnetic_order": "none", "formation_energy_with_spin_orbit_eV_per_atom": -0.526, "band_gap_with_spin_orbit_eV": 2.87, "least_direct_gap_with_spin_orbit_eV": 2.87, "covalent_groups_of_non_metals_per_formula_unit": {"C7H3NO4": 1}, "dimensions_of_bonding": 2, "is_polar": false, "nearest_neighbours_Å": {"C–H": 1.08, "C–O": 1.24, "C–N": 1.33, "Pb–O": 2.42}, "neighbours": {"Pb": "6 O at 2.42 to 2.77 Å and 1 N at 2.50 Å", "C1 and C2": "2 O at 1.24 to 1.28 Å (124 to 125° apart) and 1 C at 1.50 to 1.51 Å", "C3 and C4": "1 N at 1.33 to 1.34 Å and 2 C at 1.39 to 1.51 Å", "C5, C6 and C7": "1 H at 1.08 Å and 2 C at 1.38 to 1.39 Å (C–C–C 119°)", "O1": "1 C at 1.28 Å and 2 Pb at 2.42 and 2.77 Å", "O2": "1 C at 1.27 Å and 2 Pb at 2.53 and 2.63 Å", "O3 and O4": "1 C at 1.24 to 1.25 Å and 1 Pb at 2.66 to 2.77 Å (C–O–Pb 90 to 103°)", "N": "2 C at 1.33 and 1.34 Å (120° apart) and 1 Pb at 2.50 Å", "H1, H2 and H3": "1 C at 1.08 Å"}, "shortest_distances_of_other_pairs_Å": {"Pb–C": 2.93}, "lowest_mixture_of_other_formulas": [{"formula": "NH4CH2O2N", "space_group": "Ibam", "share_of_atoms": 0.344, "formation_energy_eV_per_atom": -0.731, "structure_is_from": "the Materials Project"}, {"formula": "C", "share_of_atoms": 0.344}, {"formula": "PbCO3", "space_group": "Pnma", "share_of_atoms": 0.312, "formation_energy_eV_per_atom": -1.531, "structure_is_from": "the Materials Project"}], "energy_above_that_mixture_meV_per_atom": 183}, "structure": {"cell": {"a": 9.622, "b": 5.543, "c": 14.976, "beta": 115.32}, "sites": [["Pb", "4e", 0.0026, 0.2465, 0.1159], ["C", "4e", 0.1961, 0.2452, 0.4638], ["C", "4e", 0.2135, 0.5934, 0.7604], ["C", "4e", 0.2863, 0.1281, 0.9164], ["C", "4e", 0.2979, 0.6942, 0.3223], ["C", "4e", 0.42, 0.2256, 0.9176], ["C", "4e", 0.436, 0.6134, 0.3243], ["C", "4e", 0.4987, 0.0996, 0.8739], ["O", "4e", 0.0771, 0.1454, 0.9603], ["O", "4e", 0.0907, 0.5259, 0.7657], ["O", "4e", 0.2394, 0.0422, 0.5007], ["O", "4e", 0.2635, 0.4987, 0.7045], ["N", "4e", 0.2287, 0.5793, 0.3707], ["H", "4e", 0.3938, 0.667, 0.6231], ["H", "4e", 0.4616, 0.1027, 0.4524], ["H", "4e", 0.492, 0.7142, 0.2871]], "relaxed_in": "r²SCAN+rVV10", "before_relaxation": {"source": "a measured one from the Crystallography Open Database", "space_group": "P2_1/c", "cell": {"a": 9.834, "b": 5.551, "c": 15.183, "beta": 113.84}, "sites": [["Pb", "4e", 0.003, 0.2326, 0.1186], ["C", "4e", 0.1932, 0.2419, 0.4633], ["C", "4e", 0.2117, 0.6052, 0.7579], ["C", "4e", 0.2828, 0.1317, 0.9163], ["C", "4e", 0.2934, 0.6835, 0.3192], ["C", "4e", 0.4147, 0.2251, 0.9191], ["C", "4e", 0.4292, 0.6045, 0.3223], ["C", "4e", 0.4916, 0.1025, 0.875], ["O", "4e", 0.0771, 0.1466, 0.9611], ["O", "4e", 0.089, 0.5418, 0.7624], ["O", "4e", 0.2338, 0.0391, 0.4989], ["O", "4e", 0.2625, 0.5096, 0.7031], ["N", "4e", 0.2241, 0.5705, 0.3679], ["H", "4e", 0.416, 0.657, 0.6197], ["H", "4e", 0.4512, 0.1301, 0.4505], ["H", "4e", 0.4771, 0.6877, 0.2899]]}}, "measured": ["Measured at 291 K: a = 9.834 Å, b = 5.551 Å, c = 15.183 Å and β = 113.84° (Wei et al., Crystal Growth & Design, 2005; COD 4504879). The relaxed volume is 4.8% smaller. In the measured cell, the relaxed fractional coordinates put every atom but H within 0.10 Å of its measured place, and every H within 0.25 Å. A measured place of H is often rough, above all where it was found with X-rays, which hardly see H and put it too near the atom that it is bonded to."], "notes_on_the_results": {"notes": ["DFT reaches this structure both by itself and after a learned potential has taken the relaxation's first steps. No distortion of lower symmetry was looked for, except any that an order of spins or orbitals brings, so the crystal may be unstable against one.", "Through its 6 O and 1 N, Pb shares an edge with 1 Pb, and corners with 2 Pb. That count leaves out C.", "The strongest bonds, judged by their lengths, form layers, and the shortest contact between those is H–H at 1.72 Å. Between atoms other than H it is C–O at 3.04 Å.", "No moments survive from a start with parallel spins.", "The band gap is direct, at the zone-boundary point k = (0, 0.5, 0). Here k is in the reciprocal axes of the conventional cell."]}, "run_times": {"relaxation_and_ground_state": ["The learned potential PET-MAD, first guess at the structure, which DFT may not use (64 atoms): 20 s on 4 vCPUs (Intel Xeon).", "r²SCAN+rVV10 single point, 3 runs (64 atoms, 12 k-points): from 8 s to 15 s (spin-polarised) on 16 vCPUs, summing to 35 s.", "r²SCAN+rVV10 relaxation, 5 runs (64 atoms): from 12 s (18 k-points, 2 steps) to 31 s (12 k-points, 11 steps) on 16 vCPUs (AMD EPYC), summing to 1.7 min.", "r²SCAN+rVV10 single point with band energies, 2 runs (64 atoms, 18 k-points): 10 s (bands at 5 k-points) and 22 s (bands at 42 k-points) on 16 vCPUs (AMD EPYC).", "r²SCAN+rVV10+SOC single point with band energies (64 atoms, 12 k-points, bands at 10 k-points): 32 s on 16 vCPUs (AMD EPYC).", "Together these used 54 vCPU-minutes."]}}